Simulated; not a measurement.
{"step": "Si2* → 2 Si*", "face": "RuAl(100)", "about": "Part of a survey of atoms and small clusters of C, B, Si and P, some with N or O, which a precursor or co-reactant might leave in the thermal atomic layer deposition of RuAl on itself. The slab was cut from the crystal at rev-vdW-DF2's lattice (a = 2.993 Å), and is 8.8 Å thick, with its lowest 57% of atoms held and Al outermost. In rev-vdW-DF2 it had the lowest surface energy of 8 endings of 5 low-index faces that aren't polar, each in its smallest cell, at chemical potentials midway between those of the film's equilibria with its two neighbouring solids. In rev-vdW-DF2's tests of this slab with Cl, CO and an adatom, a finer k-mesh than the energies' moved an energy of adsorption by up to 0.02 eV (0.9%), a wider cell (where the site was the same) by 0.02 eV (0.9%), and more held layers by 0.02 eV (1.2%), where the percentages are of those energies' mean size.", "method": "Plane-wave PAW DFT in our DFT code. rev-vdW-DF2 made the structures and vibrations, from starts that learned potentials proposed, and r²SCAN+rVV10, optB88-vdW and RPBE are single points on those structures. optB88-vdW is close kin to rev-vdW-DF2, so their agreement shows little, and RPBE has no dispersion, so it binds large fragments too weakly. A star marks what is adsorbed. Each fragment is alone in its cell on a clean face, where a film that grows is crowded and rough. Energies are electronic, with no zero-point energy unless they say so. The slab is Al48Ru36, with its lowest 48 atoms held, in a cell of 1.07 nm² by 22.5 Å, with a dipole correction. Its k-mesh is 2×2 shifted for structures and 3×3 for energies, which are extrapolated from a Gaussian smearing of 0.2 eV. Each energy had a search for lower electronic states. rev-vdW-DF2's also tested for a magnet, and the other methods have spin only where it found one. Wavenumbers are with the slab held still, so by the reduced mass the stretch of a bond to one of its atoms is too low, by up to about half where that atom is much the lighter. Reactants and products are each at their lowest found, and apart, from runs that aren't among those timed here. Atoms count as bonded within 1.22 times the sum of their covalent radii plus 0.1 Å, and hollows of different stacking aren't told apart.", "search": "The learned potential PET-MAD began 18 scans and 40 guesses with the bonds half made, and refined the lowest, which it also tried at 24 other places. Another learned potential climbed from 32 copies of the lowest tops. DFT tried 2 of the lowest paths, and a lower one may exist. Moves between sites and conformers are taken to be faster than the step. One calculator jumped between all these structures, which is the likely cause of any warning on its trajectory's energy.", "known_errors": ["Against 15 barriers of small molecules on Ru, Rh, Ir and NiAl, derived from measurements (three are those of functionals that match molecular beams, one of them RPBE), the mean absolute error was 0.41 eV (46% of the mean size) in rev-vdW-DF2, 0.50 (55%) in r²SCAN+rVV10, 0.35 (39%) in optB88-vdW and 0.16 (18%) in RPBE. On average rev-vdW-DF2 put the 7 from the gas 0.56 eV (77%) too low, the 5 splittings on the surface 0.29 eV (31%) too low and the 3 recombinations 0.28 eV (22%) too high. In rev-vdW-DF2, 29 differences between them of over 0.2 eV (0.87 on average) were 58% off, and 86% had the right sign. So rev-vdW-DF2 missed our pass mark (0.2 eV and 25%, with differences under 50% off and 85% right in sign). RPBE met it. Trends between faces are barely tested. No measured case had a halogen, a precursor or a large ligand, or was on Mo or a silicide.", "No measured case had B, Si, P, a bare cluster or a C–C scission, and the error in an energy of formation grows with each atom.", "A random 162 steps were searched again on PET-MAD alone, about three times as hard and from another seed. In rev-vdW-DF2 its top was over 0.1 eV lower (about 14% of a typical barrier) in 24, and that much higher in 11. Only 10 of the lower ones were converged saddles that lead to the products, and those were at most 0.5 eV lower.", "As a test of the program alone, VASP made r²SCAN+rVV10 single points on the same structures for 1099 steps of smaller fragments without spin. Its barriers differed from our DFT code's by a mean 0.004 eV (0.6% of their mean size), and by at most 0.03."], "outcome": "The top is a saddle that was converged on DFT's forces, with a negative curvature along its mode. DFT relaxations from its two sides gave the structures before and after it. Those could stop at 0.05 eV/Å, so either may be a shelf and no true minimum.", "top_above_the_reactants_eV": {"rev-vdW-DF2": 0.83, "r²SCAN+rVV10": 1.05, "optB88-vdW": 0.73, "RPBE": 0.87, "range": "0.32 eV, 37% of their mean size (0.32 eV without RPBE)"}, "reaction_energy_eV": {"rev-vdW-DF2": 0.11, "r²SCAN+rVV10": 0.28, "optB88-vdW": 0.03, "RPBE": -0.02, "range": "0.30 eV, 273% of their mean size (0.25 eV without RPBE)", "signs": "too near zero to tell"}, "rates": {"about": "By transition-state theory, at kT/h over the highest in free energy of the top and the two sides, with no tunnelling, diffusion or count of equivalent paths. Where two fragments meet, a constant is per site, and is to be multiplied by both coverages. The adsorbate's atoms vibrate harmonically on a rigid slab, with imaginary modes and those under 50 cm⁻¹ raised to that, which understates the entropy of what is loosely bound.", "°C": [200, 300, 400], "forward": {"rev-vdW-DF2_zero_point_change_to_the_top_eV": 0.0, "rev-vdW-DF2_prefactor_over_the_top_at_300_°C_per_s": "2.2e+12", "log10_rate_constant_per_s": {"rev-vdW-DF2": [3.5, 5.0, 6.1], "r²SCAN+rVV10": [1.2, 3.1, 4.5], "optB88-vdW": [4.6, 6.0, 6.9], "RPBE": [3.0, 4.7, 5.8], "range": [3.4, 2.9, 2.4], "range_without_RPBE": [3.4, 2.9, 2.4]}}, "backward": {"rev-vdW-DF2_zero_point_change_to_the_top_eV": -0.01, "rev-vdW-DF2_prefactor_over_the_top_at_300_°C_per_s": "3.7e+12", "log10_rate_constant_per_s": {"rev-vdW-DF2": [4.9, 6.3, 7.2], "r²SCAN+rVV10": [4.5, 5.9, 6.9], "optB88-vdW": [5.2, 6.5, 7.4], "RPBE": [3.1, 4.8, 6.0], "range": [2.1, 1.7, 1.4], "range_without_RPBE": [0.7, 0.6, 0.5]}}}, "in_rev-vdW-DF2": {"apart": {"Si2*": "Si to 4 Al and 1 Ru (×2)", "Si*": "Si to 4 Al and 1 Ru"}, "along_the_path": {"before": {"eV_against_the_top_on_the_structures_mesh": -0.79, "parting_Si1–Si2_Å": 2.54, "bonded": "Si to 4 Al and 1 Ru (×2)"}, "top": {"eV_against_the_top_on_the_structures_mesh": 0.0, "parting_Si1–Si2_Å": 4.39, "bonded": "Si to 4 Al and 1 Ru; Si to 2 Al"}, "after": {"eV_against_the_top_on_the_structures_mesh": -0.66, "parting_Si1–Si2_Å": 5.99, "bonded": "Si to 4 Al and 1 Ru (×2)"}}, "at_the_top": {"bonds_to_the_slab_Å": {"Si1–Al(s)": [2.55, 2.55, 2.57, 2.57], "Si1–Ru(s)": [2.98], "Si2–Al(s)": [2.36, 2.36]}, "bader_charge_e": -2.5, "bader_charges_e": {"Si1": -1.5, "Si2": -1.0}, "work_function_eV": {"clean": 3.36, "with_it": 4.33}, "d_band_centre_of_the_bonded_atoms_when_clean_eV": -1.24, "largest_move_of_a_slab_atom_Å": 0.24, "wavenumbers_cm-1": "61i 200 209 246 264 308", "structure_Å": "Si1 0.00 0.00 1.61; Si2 3.65 -2.43 1.72; Ru(s) 0.01 -0.01 -1.37; Al(s) 0.43 -2.04 0.11; Al(s) -0.41 2.01 0.11; Al(s) 2.05 0.38 0.11; Al(s) -2.02 -0.40 0.11; Al(s) 2.79 -3.92 0.10; Al(s) 4.69 -1.07 0.10"}}, "run_times": ["a search for a fragment's poses with the learned potential PET-MAD (86 atoms): 91 s on 16 vCPUs (Intel Xeon).", "a search for a step's saddles with the learned potential PET-MAD (86 atoms): 300 s on 16 vCPUs (AMD EPYC).", "rev-vdW-DF2 search for a saddle and its ends in our DFT code, with the learned potential PET-MAD choosing the steps, 2 runs (86 atoms): 663 to 796 s each on 16 vCPUs (AMD EPYC, Intel Xeon).", "rev-vdW-DF2 relaxation of a slab in our DFT code (84 atoms): 28 s on 16 vCPUs (AMD EPYC).", "rev-vdW-DF2 single point on a slab in our DFT code, with a search for lower electronic states, 3 runs (84 to 86 atoms): 15 to 622 s each on 16 vCPUs (AMD EPYC, Intel Xeon).", "r²SCAN+rVV10 single point on a slab in our DFT code, with a search for lower electronic states, 2 runs (84 to 86 atoms): 132 to 141 s each on 16 vCPUs (AMD EPYC).", "optB88-vdW single point on a slab in our DFT code, with a search for lower electronic states, 2 runs (84 to 86 atoms): 25 to 26 s each on 16 vCPUs (AMD EPYC).", "RPBE single point on a slab in our DFT code, with a search for lower electronic states, 2 runs (84 to 86 atoms): 24 to 26 s each on 16 vCPUs (AMD EPYC).", "searches for saddles and their ends with a learned potential, and not DFT (86 atoms): 18 s on one shared H100.", "rev-vdW-DF2 force constants of an adsorbate by finite differences in our DFT code (86 atoms): 183 s on 16 vCPUs (Intel Xeon)."]}